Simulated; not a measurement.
{"formula": "BaSiF6", "space_group": "Fm-3m", "property": "elastic stiffness", "method": {"name": "r²SCAN, from the stresses under strains of about 1% with the atoms relaxed, at 0 K", "program": "dft", "known_error": "In our tests of r²SCAN on semiconductors and insulators without moments, the bulk modulus was typically 6% from the measured one (167 crystals), and the shear modulus 4%, mostly too high (57)."}, "notes": ["The constants are the independent ones, in Voigt's notation.", "The first three moduli are a polycrystal's, as Hill's means of Reuss's and Voigt's bounds, and they give the sound speeds and the Debye temperature. The hydrostatic bulk modulus is a single crystal's, in the limit of zero pressure. The minimum conductivity is Cahill's estimate of what vibrations alone would carry in the same solid fully disordered, at high temperature, and isn't the crystal's.", "An elastically stable crystal can still have unstable vibrations.", "The remaining notes are on the crystal's structure and ground state.", "The gap of a halide in r²SCAN is typically 25 to 35% too narrow, by our tests."], "caution": "Some of these results are doubtful; see the notes after them.", "values": {"bulk_modulus_GPa": 48.3, "shear_modulus_GPa": 16.5, "young_modulus_GPa": 44.5, "poisson_ratio": 0.35, "elastically_stable": true, "elastic_constants_GPa": {"C11": 122, "C12": 11.6, "C44": 5.1}, "density_g_per_cm3": 2.95, "hydrostatic_bulk_modulus_GPa": 48.3, "bulk_modulus_bounds_GPa": [48.3, 48.3], "shear_modulus_bounds_GPa": [8.0, 25.1], "universal_anisotropy_index": 11, "bulk_over_shear_modulus": 2.92, "young_moduli_along_x_y_z_GPa": [120, 120, 120], "linear_compressibilities_along_x_y_z_per_TPa": [6.9, 6.9, 6.9], "longitudinal_sound_speed_km_per_s": 4.88, "transverse_sound_speed_km_per_s": 2.37, "mean_sound_speed_km_per_s": 2.66, "debye_temperature_K": 293, "minimum_lattice_thermal_conductivity_W_per_m_K": 0.73}, "measured": ["Measured on BaSiF6 (rhombohedral, R-3m): density 4.29 g/cm³.", "Measured on BaSiF6 (R-3m): density 4.279 g/cm³ (288 K).", "Measured on BaSiF6 (R-3m): density 4.29 g/cm³ (294 K)."], "structure": {"cell": {"a": 8.567}, "sites": [["Ba", "4a", 0, 0, 0], ["Si", "4b", 0.5, 0.5, 0.5], ["F", "24e", 0.3023, 0, 0]], "relaxed_in": "r²SCAN", "starting_structure": "a calculated one from the Alexandria database"}, "ground_state": {"method": "r²SCAN", "program": "dft", "energy_above_hull_meV_per_atom": 85, "magnetic_order": "none"}, "notes_on_the_results": {"notes": ["The crystal is so anisotropic that its polycrystal's shear modulus, and what follows from that, is only a rough guide.", "The remaining notes are on the crystal's structure and ground state.", "The crystal lies 85 meV per atom above another structure of this formula, a measured one (COD 1530106) in space group R-3m."]}, "run_times": {"this_property": ["r²SCAN relaxation in a fixed cell for the elastic constants, 2 runs (8 atoms, 5×5×5 k-mesh, 4 steps): 16 to 18 s each on 4 vCPUs (Intel Xeon)."]}}